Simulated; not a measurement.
{"formula": "Cs2LaLuS4", "space_group": "P-3m1", "property": "spin–orbit splittings at the band edges", "method": {"name": "r²SCAN with spin–orbit coupling", "program": "dft", "known_error": "In our tests on 11 semiconductors with no atom heavier than tellurium, r²SCAN's split-off energies were typically 5% under the measured ones (in Carrier and Wei, arXiv:cond-mat/0403409), while its gaps are usually too narrow, and its spin splittings have had only one test against measurement (Sakano et al., arXiv:1205.3005)."}, "notes": ["The bands, and so the gap, were made self-consistent with spin–orbit coupling, with no atom moved.", "The crystal has an inversion, which with time reversal keeps every level twofold, so no band's spins are split.", "The remaining notes are on the crystal's structure and ground state.", "The gap in r²SCAN+rVV10 is typically 20 to 30% too narrow, by our tests."], "caution": "Some of these results are doubtful; see the notes after them.", "values": {"r²SCAN_gap_without_the_coupling_eV": 2.57, "r²SCAN_gap_with_the_coupling_eV": 2.52, "valence_top_at": "Γ", "conduction_bottom_at": "M", "valence_spin_splitting_meV": 0, "valence_spin_splitting_coefficient_α_eV_Å": 0, "conduction_spin_splitting_meV": 0, "conduction_spin_splitting_coefficient_α_eV_Å": 0}, "structure": {"cell": {"a": 4.136, "c": 16.044}, "sites": [["Cs", "2d", "1/3", "2/3", 0.2569], ["La", "1a", 0, 0, 0], ["Lu", "1b", 0, 0, 0.5], ["S", "2d", "1/3", "2/3", 0.5858], ["S", "2d", "1/3", "2/3", 0.9]], "relaxed_in": "r²SCAN+rVV10", "starting_structure": "a calculated one from the Open Quantum Materials Database"}, "ground_state": {"method": "r²SCAN+rVV10", "program": "dft", "energy_above_hull_meV_per_atom": 28, "magnetic_order": "none"}, "notes_on_the_results": {"notes": ["Without the coupling, the valence edge at Γ has three levels within 12 meV. With it, the second pair of levels there lies 31 meV lower than the first, and the third 125 meV lower. The closest fit to one threefold level has a split-off energy of 109 meV. That doesn't count as a value, since without the coupling another level lies only 187 meV beyond them, and may be among those pairs.", "Without the coupling, the conduction edge isn't a threefold level that lies clear of the other bands, so it gets no split-off energy."]}, "run_times": {"this_property": ["r²SCAN single point, 2 runs (8 atoms): 7 s (72 k-points) and 12 s (225 k-points) on 4 vCPUs (Intel Xeon).", "r²SCAN single point with band energies, 2 runs (8 atoms, 72 k-points): 9 s (bands at 11 k-points) and 21 s (bands at 60 k-points) on 4 vCPUs (Intel Xeon).", "r²SCAN+SOC single point with band energies (8 atoms, 72 k-points, with a search for the band edges over many further k-points): 12 s on 16 vCPUs (Intel Xeon).", "Together these used 6.5 vCPU-minutes."]}}